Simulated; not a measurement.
{"formula": "K3AgNi2F9", "space_group": "C2/m", "property": "refractive index and optical absorption", "method": {"name": "r²SCAN+U by independent particles, moved to HSE06's gap, without excitons, local fields, phonons or spin–orbit coupling", "program": "dft", "known_error": "We have no test on magnets, and in our tests on 54 other crystals with direct gaps over 1.2 eV, it missed the refractive index measured below the gap by 3% on average."}, "notes": ["The onsets share the error of HSE06's gap. In our tests on 44 magnetic insulators of 3d metals, HSE06 missed the measured gap, mostly an edge of absorption, by 0.7 eV on average, and was usually too wide.", "The remaining notes are on the crystal's structure and ground state.", "r²SCAN+U can choose the wrong magnetic order, or give one to a crystal that really has none."], "caution": "Some of these results are doubtful; see the notes after them.", "structure": {"cell": {"a": 10.157, "b": 5.735, "c": 7.197, "beta": 92.58}, "sites": [["K", "2a", 0, 0, 0], ["K", "4i", 0.3283, 0, 0.672], ["Ag", "2c", 0, 0, 0.5], ["Ni", "4i", 0.3382, 0, 0.1554], ["F", "2b", 0, 0.5, 0], ["F", "4e", 0.25, 0.25, 0], ["F", "4i", 0.1931, 0, 0.3229], ["F", "8j", 0.0732, 0.2575, 0.6872]], "relaxed_in": "r²SCAN+U (U = 2.4 eV on Ni)", "starting_structure": "a calculated one from the Alexandria database"}, "values": {"refractive_index_at_long_wavelengths": 1.71, "electronic_permittivity": 2.92, "refractive_index_at_589_nm": 2.01, "refractive_index_at_589_nm_by_polarisation": {"at 40° from a": 1.69, "along b": 2.1, "at 43° from c": 2.22}, "birefringence_at_long_wavelengths": 0.215, "birefringence_at_589_nm": 0.529, "abbe_number": null, "onset_of_direct_absorption_at_1_per_μm_eV": 2.02, "onset_above_band_gap_eV": 0.02, "onset_of_direct_absorption_at_10_per_μm_eV": 2.46, "direct_absorption_at_589_nm_per_μm": 3.8, "efficiency_of_an_ideal_solar_cell_0.5_μm_thick_by_direct_absorption_percent": 21.8}, "ground_state": {"method": "r²SCAN+U", "program": "dft", "energy_above_hull_meV_per_atom": 15, "magnetic_order": "antiferromagnetic"}, "notes_on_the_results": {"notes": ["Every transition is moved up by 1.31 eV, which makes the least direct gap 2.02 eV, as in HSE06. That is also its band gap, to within 0.02 eV.", "The transition across r²SCAN+U's least direct gap is weak: its Kane energy 2|p|²/m is 0.21 eV, as a mean over polarisations. No transition at that point up to 3.0 eV higher has a mean Kane energy of 1 eV.", "Some polarisation reaches 1 per μm at 2.02 eV, and at 2.23 eV all of them do, a spread of 0.20 eV. The first polarisation lies at 43° from c and the last at 44° from c, 87° apart.", "Up to 9 eV, the mean ε₂, smoothed by 0.1 eV, has peaks of 2.1 at 2.5 eV, 2.8 at 3.6 eV, 0.22 at 4.8 eV and 1.1 at 6.6 eV.", "Light of 589 nm lies above the direct gap, so the index there is the real part of a complex one, which we haven't tested and which can change fast with the wavelength. The mean index rises by 0.0357 from 656 to 486 nm, for an Abbe number of 28.1, which doesn't count, since the crystal absorbs at or near those wavelengths.", "Sunlight (AM1.5G) offers 14.4 mA/cm² above the band gap of 2.01 eV, of which a film 500 nm thick on a mirror, with no reflection at its front, absorbs 13.9. With only the radiative loss of a perfect absorber with that gap, a film's efficiency would be 21.8%. That is as uncertain as the absorption near the edge.", "The shift exceeds the gap that it corrects, so the strength of the absorption near the edge is uncertain. Where that absorption is strong, the index is uncertain too, even at long wavelengths. In a magnet one shift for all transitions is crude, and those within an ion's own shell, which colour many such crystals, are missing.", "The remaining notes are on the crystal's structure and ground state.", "The crystal's relaxation began in space group P-3m1 with 15 atoms in the primitive cell, and didn't keep that symmetry.", "Against the structure on which the magnetic orders were first compared, the lowest one's relaxation strains the crystal by up to 3.0% and shifts atoms by up to 0.18 Å.", "The crystal has moments on Ag, which has no U, and in our tests on such compounds the gap in r²SCAN+U was typically a third of HSE06's."]}, "run_times": {"this_property": ["HSE06 single point with band energies (30 atoms, 18 k-points, bands at 8 k-points, spin-polarised): 1.7 min on 16 vCPUs (Intel Xeon).", "r²SCAN+U single point with independent-particle optics (30 atoms, 288 k-points, 255 bands, k·p interpolation between the k-points, spin-polarised): 7.3 min on 16 vCPUs (Intel Xeon).", "r²SCAN+U single point with independent-particle optics (30 atoms, 288 k-points, 1 k-point for the optics, 59 empty bands, spin-polarised): 4.8 min on 16 vCPUs (Intel Xeon).", "Together these used 3.7 vCPU-hours."]}}